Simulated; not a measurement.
{"formula": "C9H4Cl6O4", "space_group": "P2_1", "property": "electric field gradients and quadrupole couplings", "method": {"name": "r²SCAN+rVV10", "program": "dft", "known_error": "In our tests on 74 crystals, 83 quadrupole couplings of various elements lay typically 10% from the measured ones, and within 25% four times in five, though small ones can be far off."}, "notes": ["The gradients are for atoms at rest. Vzz is the tensor's principal value of largest size. A coupling is the size of eQVzz/h, for the isotope's tabulated quadrupole moment Q (Stone, IAEA, INDC(NDS)-0833, 2021). A site's number counts its element's sites in the structure's order.", "Our tests had no ²H. Where water or a CH₃, NH₃ or NH₄ group turns, a measured coupling is an average, and can be far smaller.", "The remaining notes are on the crystal's structure and ground state.", "In a crystal of molecules, the gap in r²SCAN+rVV10 was typically 35 to 45% narrower than by G₀W₀ in our tests."], "caution": "Some of these results are doubtful; see the notes after them.", "values": {"sites": {"C1": {"Vzz_1e21_V_per_m2": -2.71, "asymmetry": 0.85}, "C2": {"Vzz_1e21_V_per_m2": -1.69, "asymmetry": 0.39}, "C3": {"Vzz_1e21_V_per_m2": 2.73, "asymmetry": 0.26}, "C4": {"Vzz_1e21_V_per_m2": -1.6, "asymmetry": 0.45}, "C5": {"Vzz_1e21_V_per_m2": 2.63, "asymmetry": 0.32}, "C6": {"Vzz_1e21_V_per_m2": 3.8, "asymmetry": 0.77}, "C7": {"Vzz_1e21_V_per_m2": 3.77, "asymmetry": 0.74}, "C8": {"Vzz_1e21_V_per_m2": 2.62, "asymmetry": 0.32}, "C9": {"Vzz_1e21_V_per_m2": 2.32, "asymmetry": 0.62}, "H1": {"Vzz_1e21_V_per_m2": 2.63, "asymmetry": 0.03, "isotope": "2H", "quadrupole_coupling_size_MHz": 0.182, "highest_NQR_line_MHz": 0.138}, "H2": {"Vzz_1e21_V_per_m2": 2.59, "asymmetry": 0.02, "isotope": "2H", "quadrupole_coupling_size_MHz": 0.179, "highest_NQR_line_MHz": 0.135}, "H3": {"Vzz_1e21_V_per_m2": 2.45, "asymmetry": 0.14, "isotope": "2H", "quadrupole_coupling_size_MHz": 0.17, "highest_NQR_line_MHz": 0.133}, "H4": {"Vzz_1e21_V_per_m2": 2.42, "asymmetry": 0.14, "isotope": "2H", "quadrupole_coupling_size_MHz": 0.168, "highest_NQR_line_MHz": 0.132}, "O1": {"Vzz_1e21_V_per_m2": 12.4, "asymmetry": 0.15, "isotope": "17O", "quadrupole_coupling_size_MHz": 7.69, "highest_NQR_line_MHz": 2.3}, "O2": {"Vzz_1e21_V_per_m2": 12.2, "asymmetry": 0.18, "isotope": "17O", "quadrupole_coupling_size_MHz": 7.55, "highest_NQR_line_MHz": 2.25}, "O3": {"Vzz_1e21_V_per_m2": -13.4, "asymmetry": 0.28, "isotope": "17O", "quadrupole_coupling_size_MHz": 8.27, "highest_NQR_line_MHz": 2.44}, "O4": {"Vzz_1e21_V_per_m2": -13.4, "asymmetry": 0.24, "isotope": "17O", "quadrupole_coupling_size_MHz": 8.31, "highest_NQR_line_MHz": 2.46}, "Cl1": {"Vzz_1e21_V_per_m2": 39.6, "asymmetry": 0.06, "Vzz_axis": "towards a neighbouring C", "isotope": "35Cl", "quadrupole_coupling_size_MHz": 78.2, "highest_NQR_line_MHz": 39.1}, "Cl2": {"Vzz_1e21_V_per_m2": 37.9, "asymmetry": 0.05, "Vzz_axis": "towards a neighbouring C", "isotope": "35Cl", "quadrupole_coupling_size_MHz": 74.9, "highest_NQR_line_MHz": 37.4}, "Cl3": {"Vzz_1e21_V_per_m2": 38.4, "asymmetry": 0.05, "Vzz_axis": "towards a neighbouring C", "isotope": "35Cl", "quadrupole_coupling_size_MHz": 75.9, "highest_NQR_line_MHz": 38.0}, "Cl4": {"Vzz_1e21_V_per_m2": 38.4, "asymmetry": 0.04, "Vzz_axis": "towards a neighbouring C", "isotope": "35Cl", "quadrupole_coupling_size_MHz": 75.9, "highest_NQR_line_MHz": 38.0}, "Cl5": {"Vzz_1e21_V_per_m2": 37.5, "asymmetry": 0.15, "Vzz_axis": "towards a neighbouring C", "isotope": "35Cl", "quadrupole_coupling_size_MHz": 74.2, "highest_NQR_line_MHz": 37.2}, "Cl6": {"Vzz_1e21_V_per_m2": 37.3, "asymmetry": 0.16, "Vzz_axis": "towards a neighbouring C", "isotope": "35Cl", "quadrupole_coupling_size_MHz": 73.6, "highest_NQR_line_MHz": 36.9}}}, "structure": {"cell": {"a": 7.356, "b": 7.81, "c": 11.836, "beta": 101.8}, "sites": [["C", "2a", 0.0825, 0, 0.287], ["C", "2a", 0.1672, 0.978, 0.1015], ["C", "2a", 0.1854, 0.1045, 0.2064], ["C", "2a", 0.1943, 0.8004, 0.1648], ["C", "2a", 0.2224, 0.8478, 0.2943], ["C", "2a", 0.3057, 0.0168, 0.0273], ["C", "2a", 0.341, 0.6901, 0.1289], ["C", "2a", 0.382, 0.0981, 0.2785], ["C", "2a", 0.4035, 0.9457, 0.3321], ["H", "2a", 0.0271, 0.9894, 0.05], ["H", "2a", 0.0636, 0.7307, 0.1403], ["H", "2a", 0.3351, 0.1136, 0.8839], ["H", "2a", 0.3759, 0.5664, -0.0049], ["O", "2a", 0.2351, 0.093, 0.9294], ["O", "2a", 0.2768, 0.6329, 0.0237], ["O", "2a", 0.4702, 0.9797, 0.0583], ["O", "2a", 0.4951, 0.659, 0.1862], ["Cl", "2a", 0.0825, 0.1002, 0.4206], ["Cl", "2a", 0.0963, 0.3091, 0.1679], ["Cl", "2a", 0.1488, 0.4454, 0.7765], ["Cl", "2a", 0.1861, 0.6767, 0.3819], ["Cl", "2a", 0.4138, 0.3693, 0.572], ["Cl", "2a", 0.4649, 0.7604, 0.715]], "relaxed_in": "r²SCAN+rVV10", "starting_structure": "a measured one from the Crystallography Open Database"}, "ground_state": {"method": "r²SCAN+rVV10", "program": "dft", "energy_above_hull_meV_per_atom": 182, "magnetic_order": "none"}, "notes_on_the_results": {"notes": ["By Löwdin's projections, Cl1's p orbital along the axis of Vzz holds 1.23 electrons, and the two across it 1.95 each on average; Cl3's p orbital along the axis of Vzz holds 1.24 electrons, and the two across it 1.94 each on average; Cl4's p orbital along the axis of Vzz holds 1.24 electrons, and the two across it 1.95 each on average. These counts move charge from anions to cations, so they compare only between sites with like neighbours, and to about 0.03 electron. In our tests such counts followed large changes of a gradient, but not always those of about 10%.", "Where the asymmetry is near 1, Vzz's sign and axis say little."]}, "run_times": {"this_property": ["r²SCAN+rVV10 single point with electric field gradients (46 atoms, 60 k-points): 30 s on 16 vCPUs (AMD EPYC).", "r²SCAN+rVV10 single point (46 atoms, 60 k-points): 49 s on 16 vCPUs (AMD EPYC).", "Together these used 21 vCPU-minutes."]}}